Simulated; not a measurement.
{"formula": "BaCuP", "space_group": "P-6m2", "property": "orbital make-up of the electronic states", "method": {"name": "r²SCAN, with Löwdin's projections of the states", "program": "our DFT code", "known_error": "In our tests on 61 crystals, our DFT code and VASP agreed within 0.05 eV on a centre and 1 point on a share nine times in ten, but another choice of orbitals often changes a share by 10 to 60% of itself, and typically moves a centre by 0.1 eV, or by 0.3 for an early metal's d and 0.7 for a metal's p."}, "notes": ["Our DFT code projects the states on free atoms' orbitals, made orthogonal by Löwdin's method, and our own script averages over energy, so counts and shares are approximate.", "A shell's centre is the mean energy of the middle 80% of its filled states, over all its element's atoms, and its marks are the means around their 10% and 90% points. Its count includes its share of the bonds, so a formally empty shell has one too.", "Energies are from the valence-band top, and states are counted down to −12 eV, or −17 for Ba 5p and P 3p. A shell may have gaps between its marks, so its centre is a mean and needn't be a level. Weight in a distant band can pull a mark far out, and the centre too.", "The shares of the highest filled and the lowest empty state are means over any states that are degenerate with them. Those within 0.3 eV can differ, since a flatter band nearby can outweigh that state.", "The rest of the states lies in shells that aren't named, such as most elements' outer s, or in no orbital, as between the atoms. Most metals' empty p shells aren't projected on, so their neighbours' counts and shares take in part of that weight.", "The empty d shell of Ba is projected on for the shares, and not for the counts.", "The d shell of Ba is wide enough to take in part of the neighbours' states, so its weight in the filled states can be too high.", "These states are calculated without spin–orbit coupling, which would split Ba 5p."], "caution": "The crystal's structure or ground state is in some doubt; see the notes after the results.", "values": {"filled_shells": {"Ba 5p": {"electrons_per_atom": 6.0, "centre_eV": -14.0, "lower_mark_eV": -14.4, "upper_mark_eV": -13.1}, "Cu 3d": {"electrons_per_atom": 9.8, "centre_eV": -3.32, "lower_mark_eV": -4.1, "upper_mark_eV": -2.1}, "P 3p": {"electrons_per_atom": 4.7, "centre_eV": -3.0, "lower_mark_eV": -5.0, "upper_mark_eV": -1.3}}, "shares_within_0.3_eV_of_the_valence_band_top_percent": {"P 3p": 59, "Cu 3d": 28, "Ba 5d": 7, "the rest": 7}, "shares_within_0.3_eV_of_the_conduction_band_bottom_percent": {"Ba 5d": 68, "P 3p": 7, "Cu 3d": 2, "the rest": 22}, "shares_of_the_highest_filled_state_percent": {"P 3p": 66, "Cu 3d": 28, "the rest": 6}, "shares_of_the_lowest_empty_state_percent": {"Ba 5d": 64, "P 3p": 9, "Cu 3d": 1, "the rest": 26}}, "structure": {"cell": {"a": 4.176, "c": 4.614}, "sites": [["Ba", "1a", 0, 0, 0], ["Cu", "1d", "1/3", "2/3", 0.5], ["P", "1f", "2/3", "1/3", 0.5]], "relaxed_in": "r²SCAN", "starting_structure": "a calculated one from the Open Quantum Materials Database"}, "ground_state": {"method": "r²SCAN", "program": "our DFT code", "energy_above_hull_meV_per_atom": 0, "magnetic_order": "none"}, "notes_on_the_results": {"notes": ["The highest energy at which Ba 5p holds most of the states is −13.66 eV, and the next band begins 2.30 eV above that.", "The remaining notes are on the crystal's structure and ground state.", "In r²SCAN, a gap as narrow as this crystal's is often half the real one, or less."]}, "run_times": {"this_property": ["Our DFT code, r²SCAN single point with density of states, 2 runs (3 atoms, 448 k-points, 2,700-point k-mesh for the density of states): 17 to 18 s each on 4 vCPUs (AMD EPYC).", "Of these, the runs added for the analysis of the shells (methods run: r²SCAN) used 72 vCPU-seconds.", "Of these, the runs added for the analysis of the band edges (methods run: r²SCAN) used 68 vCPU-seconds.", "A calculation may also rest on runs that weren't added for it."]}}